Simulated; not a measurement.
{"formula": "CsSmZnTe3", "space_group": "Cmcm", "property": "band gap", "method": {"name": "HSE06, without phonons or spin–orbit coupling, but for the values that name the coupling", "program": "our DFT code", "known_error": "In our tests on six semiconductors with 4f electrons in the core, HSE06's gap was narrower than the measured one, mostly an edge of absorption, by 0.35 eV on average and by up to 0.6."}, "notes": ["Real 4f levels can lie within the gap, and absorb light below it.", "Coordinates of k are in the reciprocal axes of the conventional cell.", "The remaining notes are on the crystal's structure and ground state.", "Sm is calculated as trivalent, with its 4f electrons held in the core, so their moment and levels are left out. Its PAW file is pslibrary's, regenerated with an added f projector that was set by agreement with VASP.", "Sm's empty 4f level may really lie below the conduction band, and narrow the gap.", "The ground state's values with spin–orbit coupling are our DFT code's without it, plus the changes that VASP finds in r²SCAN, since our DFT code can't add it with our PAW files that hold 4f electrons in the core."], "caution": "The crystal's structure or ground state is in some doubt; see the notes after the results.", "structure": {"cell": {"a": 4.433, "b": 16.716, "c": 11.788}, "sites": [["Cs", "4c", 0, 0.2567, 0.25], ["Sm", "4a", 0, 0, 0], ["Zn", "4c", 0, 0.5404, 0.25], ["Te", "4c", 0, 0.9417, 0.25], ["Te", "8f", 0, 0.3749, 0.5609]], "relaxed_in": "r²SCAN+rVV10", "starting_structure": "a measured one from the Crystallography Open Database"}, "values": {"band_gap_eV": 2.02, "gap_type": "indirect", "valence_top_at": "Γ", "conduction_bottom_at": "zone-boundary point k = (0, 1, 0)", "least_direct_gap_eV": 2.07, "least_direct_gap_at": "Γ", "band_gap_with_spin_orbit_eV": 1.8, "least_direct_gap_with_spin_orbit_eV": 1.85}, "ground_state": {"method": "r²SCAN+rVV10", "program": "our DFT code", "energy_above_hull_meV_per_atom": 0, "band_gap_eV": 1.64, "band_gap_with_spin_orbit_eV": 1.42, "magnetic_order_without_4f_moments": "none"}, "notes_on_the_results": {"notes": ["The gap with spin–orbit coupling is HSE06's, less the 0.22 eV that the coupling takes from the gap in VASP's r²SCAN on this structure. That is only an estimate, and may be too wide, since VASP's band edges weren't searched for. The least direct gap with it is estimated in the same way. The coupling can't be added in our DFT code, since our PAW files with 4f electrons in the core are only scalar-relativistic.", "The remaining notes are on the crystal's structure and ground state.", "The ground state's band edges weren't searched for again with spin–orbit coupling, so its gap with that may be too wide."]}, "run_times": {"this_property": ["Our DFT code, HSE06 single point with band energies (12 atoms, 24 k-points, bands at 3 k-points): 4.2 min on 16 vCPUs (Intel Xeon)."]}}